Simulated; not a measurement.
{"formula": "Na3Cr2TiSe6", "space_group": "C2/m", "property": "magnetic ground state among collinear orders", "method": {"name": "r²SCAN", "program": "dft", "known_error": "On insulators without a U in our tests, it told rightly whether a magnet has a net moment or is an antiferromagnet in 124 of 135, missed measured ordered moments by 0.4 μB on average, and gave an order to 9 of 22 that really have none. Its competing phases and elements may have used any of our builds. Put on one zero, their energies agreed within 0.13 meV per atom in nine of ten, but about one magnetic run in fifty ended in another state."}, "notes": ["The moments are spins alone, and a site's is that within a sphere whose radius is about 0.4 of its atom's shortest bond.", "A label such as Se1 counts that element's sites, in the structure's order."], "caution": "Some of these results are doubtful; see the notes after them.", "structure": {"cell": {"a": 6.588, "b": 11.272, "c": 7.142, "beta": 107.65}, "sites": [["Na", "2a", 0, 0, 0], ["Na", "4g", 0, 0.3347, 0], ["Cr", "4h", 0, 0.1674, 0.5], ["Ti", "2d", 0, 0.5, 0.5], ["Se", "4i", 0.2273, 0, 0.7058], ["Se", "8j", 0.2399, 0.3307, 0.7069]], "relaxed_in": "r²SCAN", "starting_structure": "a calculated one from the Alexandria database"}, "values": {"magnetic_order": "ferromagnetic", "kind_of_order_is_decided_in_this_method": false, "net_moment_μB_per_formula_unit": 7.0, "magnetisation_T": 0.32, "site_moments_μB": {"Cr": 2.99, "Ti": 0.85, "Se1": -0.08, "Se2": -0.07}, "list_of_orders": [{"order": "parallel spins", "energy_meV_per_magnetic_atom": 0}, {"order": "spins opposed in none of the Cr–Ti pairs at 3.75 Å, none of the Cr–Cr pairs at 3.78 Å and half of the Ti–Ti pairs at 7.14 Å", "energy_meV_per_magnetic_atom": 0.1}, {"order": "spins opposed in none of the Cr–Ti pairs at 3.75 Å, none of the Cr–Cr pairs at 3.78 Å and all of the Ti–Ti pairs at 7.14 Å", "energy_meV_per_magnetic_atom": 0.3}, {"order": "spins opposed in all of the Cr–Ti pairs at 3.75 Å, 2/3 of the Cr–Cr pairs at 3.78 Å and all of the Ti–Ti pairs at 7.14 Å", "energy_meV_per_magnetic_atom": 6.1}, {"order": "Cr opposed to Ti (spins opposed in all of the Cr–Ti pairs at 3.75 Å, none of the Cr–Cr pairs at 3.78 Å and none of the Ti–Ti pairs at 7.14 Å)", "energy_meV_per_magnetic_atom": 17.0}]}, "ground_state": {"method": "r²SCAN", "program": "dft", "energy_above_hull_meV_per_atom": 12}, "notes_on_the_results": {"notes": ["By their coarse meshes of k-points, the list's energies can be several meV off.", "The magnetic order is undecided, since the lowest states are too close to rank with confidence. One of them has opposed spins and no net moment, and the values are for another.", "This is the lowest state found from 21 collinear starts. The list's distances and energies, per Cr or Ti atom, are from rougher runs with fewer k-points, on the structure relaxed from parallel spins. With the full k-points, and relaxed only where that promised a gain, the best other state of short period (spins opposed in none of the Cr–Ti pairs at 3.75 Å, none of Cr–Cr at 3.78 Å and all of Ti–Ti at 7.14 Å) lies 0.3 meV per Cr or Ti atom higher. An order that turns over less often, as with two layers up and two down, or unevenly, as with one spin in four, lies closer to parallel spins, at +0.2 meV per Cr or Ti atom with the full k-points, but isn't counted as the best other state. The gap depends on the order: in r²SCAN and on the same k-points, another state, with opposed spins and no net moment, has a gap that is 0.08 eV wider. The list leaves out further states, from +6.2 up.", "Calculated moments can open a gap as narrow as this crystal's in one that is really a metal, as r²SCAN's do in TaSe₂, though a real gap may also be wider."]}}